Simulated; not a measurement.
{"fragment": "Rh(PF3)", "formula": "RhPF3", "covered_by": "P*, 6 in the cell, or 6.0 a nm²", "face": "Rh(111)", "about": "Part of a network of reactions for the thermal atomic layer deposition of Rh on itself. The slab was cut from the crystal at rev-vdW-DF2's lattice (a = 3.811 Å), and is 6.6 Å thick, with its lowest 50% of atoms held. In rev-vdW-DF2's tests of this slab with Cl, CO and an adatom, a finer k-mesh than the energies' moved an energy of adsorption by up to 0.01 eV (0.6%), a wider cell (where the site was the same) by 0.04 eV (2.1%), and more held layers by 0.06 eV (3.0%), where the percentages are of those energies' mean size. The clean slab has no moment in rev-vdW-DF2, but r²SCAN+rVV10 has a magnetic state that is 3 meV an atom lower, which isn't used.", "method": "Plane-wave PAW DFT in our DFT code. rev-vdW-DF2 made the structures and vibrations, from starts that learned potentials proposed, and r²SCAN+rVV10, optB88-vdW and RPBE are single points on those structures. optB88-vdW is close kin to rev-vdW-DF2, so their agreement shows little. RPBE has no dispersion, so it binds large fragments too weakly, to the slab and to each other. A star marks what is adsorbed. Energies are electronic, with no zero-point energy unless they say so. PET-MAD ran with D3 dispersion. The slab is Rh64, with its lowest 32 atoms held, in a cell of 1.01 nm² by 25 Å, with a dipole correction. Its k-mesh is 2×2 shifted for structures and 3×3 shifted for energies, which are extrapolated from a Gaussian smearing of 0.2 eV. Each energy had a search for lower electronic states. rev-vdW-DF2's also tested for a magnet, and the other methods have spin only where it found one. In a bond or a structure the slab's atoms are marked (s) and the layer's (l), and z is from the slab's highest atom under the layer alone. Atoms count as bonded within 1.22 times the sum of their covalent radii plus 0.1 Å, and hollows of different stacking aren't told apart. Wavenumbers are with the slab held still, so by the reduced mass the stretch of a bond to one of its atoms is too low, by up to about half where that atom is much the lighter. The layer is held still too, so the stretch of a heavy atom's bond to one of its light atoms can be several times too low. The layer serves as the surface. Its atoms stay near their places in the lowest arrangement found in which all touch the slab, and none of the slab's moves by over about 1.8 Å. Each energy is taken against that layer alone. Whatever the equation names is added to the whole layer. Whether such a layer would form, or last at a process's temperature, isn't tested here.", "the_layer_alone_in_rev-vdW-DF2": {"copies_by_their_bonds": {"P to 3 Rh": 6}}, "known_errors": ["Against 9 binding energies of H, O and small molecules on Ru, Rh and Ir, derived from measurements, the mean absolute error was 0.33 eV (29% of the mean size) in rev-vdW-DF2, 0.49 (43%) in r²SCAN+rVV10, 0.33 (29%) in optB88-vdW and 0.29 (25%) in RPBE. In rev-vdW-DF2, all of them were too strong. RPBE's error is mostly that of NH₃ and two alkanes, which it binds too weakly or not at all. In rev-vdW-DF2, 7 differences between them of over 0.2 eV (0.61 on average) were 25% off, and 100% had the right sign. So rev-vdW-DF2 missed our pass mark (0.2 eV and 25%, with differences under 50% off and 85% right in sign). Trends between faces are barely tested. No measured case had a halogen, a precursor or a large ligand, or was on Mo or a compound.", "In all 26 whole reactions that were checked against tabulated enthalpies (of metal halides, carbonyls and RuO₄), all four methods put the way from the gaseous precursor to the film too far uphill, by a mean 1.6 to 1.9 eV a molecule (47% to 57% of the mean size). Their spread doesn't show this error, and how it's shared among the steps is unknown.", "That check is of clean faces. Among spectators only two values were checked, water's binding among O on Ru and CO's barrier to burning among O on Rh (with 0.44 of a layer, against the measured 0.5), and the mean absolute error was 0.18 eV (20% of the mean size) in rev-vdW-DF2, 0.33 (37%) in r²SCAN+rVV10, 0.18 (21%) in optB88-vdW and 0.27 (30%) in RPBE. These are too few for a pass.", "A lower arrangement may exist. A fragment that is no step's reactant has seldom had such a start.", "Of 161 random states and tops on covered faces, a search twice as long from another seed found one lower by over 0.1 eV for 29 (18%), by 1.12 eV at most, and only a higher one for 25. It found one for 1 of the 2 that had none.", "In 14 random cases with no spin in the narrower cells, VASP's r²SCAN+rVV10 gave the saddles' heights over their two ends within 0.008 eV of this program's on average (1.0% of their mean size), and 0.04 eV at worst."], "search": "The learned potential PET-MAD relaxed 112 starts, and then 96 changes to the lowest. Another learned potential relaxed the lowest again, with more starts. DFT relaxed 5 of the proposed structures.", "reaction": "Rh(solid) + 3 HF(g) + PH3(g) → Rh(PF3)* + 3 H2(g)", "its_energy_eV": {"covered": {"rev-vdW-DF2": -2.77, "r²SCAN+rVV10": -3.14, "optB88-vdW": -2.86, "RPBE": -2.18, "range": "0.96 eV, 35% of their mean size (0.37 eV without RPBE)", "signs": "agree"}}, "in_rev-vdW-DF2": {"bonded": "Rh to 3 P and 3 Rh", "bonds_to_the_slab_Å": {"Rh1–P(l)": [2.28, 2.4, 2.43], "Rh1–Rh(s)": [2.74, 2.78, 3.13]}, "own_bonds_Å": {"Rh1–P3": 2.18, "F2–P3": 1.58, "P3–F4": 1.58, "P3–F5": 1.58}, "bader_charge_e": 0.0, "bader_charges_e": {"Rh1": -0.07, "F2": -0.79, "P3": 2.44, "F4": -0.79, "F5": -0.79}, "work_function_eV": {"the_layer_alone": 5.28, "with_it": 5.37}, "wavenumbers_cm-1": "20 28 29 100 104 139 189 194 263 345 347 491 830 833 833", "structure_Å": "Rh1 0.00 0.00 2.21; F2 0.86 1.06 5.17; P3 -0.02 0.00 4.40; F4 -1.38 0.26 5.15; F5 0.43 -1.29 5.18; Rh(s) -0.31 -1.22 -0.22; Rh(s) -1.74 1.17 -0.11; Rh(s) 1.02 1.19 -0.08; P(l) -1.61 -1.66 1.57; P(l) 2.33 0.24 1.58; P(l) -0.53 2.11 1.54"}, "notes": ["So that value says nothing of the layer's effect, and isn't given."], "run_times": ["a search for a fragment's layers with the learned potential PET-MAD (88 atoms): 3,416 s on 16 vCPUs (AMD EPYC).", "anneals by molecular dynamics, and relaxations with a learned potential, and not DFT (70 atoms): 91 s on one shared H100.", "relaxations with a learned potential, and not DFT, 2 runs (70 to 75 atoms): 1 to 27 s each on one shared H100.", "rev-vdW-DF2 relaxation of a slab in our DFT code, 9 runs (70 to 75 atoms): 37 to 636 s each on 16 vCPUs (AMD EPYC, Intel Xeon).", "rev-vdW-DF2 single point on a slab in our DFT code, with a search for lower electronic states, 4 runs (70 to 75 atoms): 22 to 628 s each on 16 vCPUs (AMD EPYC, Intel Xeon).", "a search for a fragment's poses with the learned potential PET-MAD (75 atoms): 529 s on 16 vCPUs (AMD EPYC).", "r²SCAN+rVV10 single point on a slab in our DFT code, with a search for lower electronic states, 2 runs (70 to 75 atoms): 189 to 278 s each on 16 vCPUs (AMD EPYC, Intel Xeon).", "optB88-vdW single point on a slab in our DFT code, with a search for lower electronic states, 2 runs (70 to 75 atoms): 44 to 55 s each on 16 vCPUs (AMD EPYC).", "RPBE single point on a slab in our DFT code, with a search for lower electronic states, 2 runs (70 to 75 atoms): 65 s each on 16 vCPUs (AMD EPYC, Intel Xeon).", "rev-vdW-DF2 force constants of an adsorbate by finite differences in our DFT code (75 atoms): 756 s on 16 vCPUs (Intel Xeon)."]}